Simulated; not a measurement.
{"formula": "Ba4ZrN4", "space_group": "P-1", "property": "phonon spectrum", "method": {"name": "harmonic phonons by finite displacements in r²SCAN", "program": "The DFT code for the forces and phonopy 4.13 for the interpolation, with our own scripts for the force constants and sums", "known_error": "In our tests of r²SCAN on insulators without moments, the highest optical frequency at Γ, without any longitudinal shift, was typically 1.3% from the measured one (91 crystals) and the entropy at 298 K 1.2% (62), with nine in ten within about 6 and 4%, but one soft polar mode was 30% too low."}, "notes": ["The force constants are from frozen waves at 8 distinct wavevectors, on a superlattice that is at least 13 Å across.", "The LO–TO splitting is from Born charges and ε∞ found by perturbation theory with r²SCAN.", "The optical frequencies at Γ are without the shift of the longitudinal modes.", "The sums over the modes are given whether or not the crystal survives to each temperature, and leave out anharmonicity and thermal expansion.", "An instability between the calculated wavevectors could be missed, as could a weak one to a uniform strain.", "The Debye temperature is that of a Debye spectrum with the same mean frequency, and can lie far from the usual one, which rests on the sound waves.", "The dispersion's lines are in the reciprocal axes of the conventional cell, and run from Γ up to the wave that doubles the primitive cell. A point with * is interpolated, which is least sure for the lowest branches, and can make a real mode imaginary. At ζ = 0 the longitudinal modes have their shift for that direction.", "Wavevectors q are in the reciprocal axes of the conventional cell.", "The remaining notes are on the crystal's structure and ground state.", "The gap in r²SCAN is typically 20 to 30% too narrow, by our tests."], "structure": {"cell": {"a": 6.857, "b": 6.87, "c": 9.99, "alpha": 71.71, "beta": 78.7, "gamma": 65.79}, "sites": [["Ba", "2i", 0.2152, 0.4766, 0.118], ["Ba", "2i", 0.2367, 0.9204, 0.3378], ["Ba", "2i", 0.2453, 0.2618, 0.5351], ["Ba", "2i", 0.2824, 0.008, 0.9368], ["Zr", "2i", 0.2801, 0.6578, 0.7419], ["N", "2i", 0.0366, 0.8265, 0.8725], ["N", "2i", 0.1114, 0.6786, 0.5785], ["N", "2i", 0.4486, 0.3462, 0.8746], ["N", "2i", 0.487, 0.832, 0.6858]], "relaxed_in": "r²SCAN", "starting_structure": "a calculated one from the Materials Project"}, "values": {"has_imaginary_modes": false, "highest_frequency_cm-1": 654, "optical_frequencies_at_gamma_cm-1": [44, 49, 52, 56, 58, 61, 69, 69, 76, 78, 86, 93, 94, 98, 98, 101, 106, 112, 122, 122, 125, 130, 139, 151, 153, 162, 164, 166, 181, 191, 225, 236, 246, 260, 267, 280, 284, 298, 309, 330, 347, 349, 384, 457, 466, 472, 481, 487, 555, 649, 650], "highest_longitudinal_frequency_at_gamma_cm-1": 652, "frequencies_at_zone_boundary_cm-1": {"q = (0, 0, 1/2)": [27, 33, 37, 38, 46, 49, 56, 60, 63, 66, 74, 76, 76, 79, 84, 88, 93, 103, 104, 108, 115, 118, 124, 129, 132, 143, 145, 153, 163, 169, 184, 201, 204, 216, 239, 244, 271, 276, 281, 289, 306, 310, 328, 346, 365, 370, 460, 465, 472, 482, 561, 566, 649, 650], "q = (0, 1/2, 1/2)": [36, 41, 49, 52, 56, 57, 59, 64, 70, 71, 74, 78, 78, 82, 89, 92, 95, 102, 109, 110, 118, 123, 126, 132, 140, 144, 152, 153, 164, 171, 179, 183, 187, 207, 218, 246, 249, 267, 277, 287, 303, 332, 344, 349, 355, 369, 468, 475, 490, 500, 512, 575, 644, 647], "q = (0, 1/2, 0)": [36, 47, 52, 52, 55, 57, 59, 61, 64, 70, 77, 78, 80, 88, 88, 94, 95, 102, 103, 109, 112, 116, 120, 129, 145, 147, 152, 153, 173, 174, 182, 185, 192, 197, 213, 243, 261, 271, 276, 286, 297, 329, 332, 351, 354, 388, 465, 475, 483, 506, 515, 575, 643, 648], "q = (1/2, 0, 0)": [37, 42, 44, 48, 48, 57, 63, 66, 73, 78, 79, 84, 85, 87, 88, 89, 94, 105, 108, 109, 110, 116, 120, 125, 144, 151, 153, 154, 156, 164, 176, 182, 210, 216, 227, 232, 255, 261, 269, 295, 317, 328, 334, 339, 358, 374, 472, 478, 502, 516, 535, 542, 643, 648], "q = (1/2, 0, 1/2)": [39, 41, 44, 51, 55, 59, 60, 68, 71, 73, 76, 82, 85, 87, 92, 93, 100, 100, 108, 111, 113, 116, 119, 122, 137, 138, 154, 156, 162, 169, 176, 178, 195, 214, 230, 233, 256, 275, 280, 288, 312, 323, 337, 346, 360, 367, 466, 477, 502, 516, 528, 550, 644, 646], "q = (1/2, 1/2, 0)": [39, 43, 46, 52, 54, 58, 58, 60, 64, 69, 72, 76, 79, 83, 87, 87, 92, 92, 102, 105, 110, 114, 116, 124, 135, 142, 150, 156, 162, 170, 184, 186, 188, 205, 215, 220, 244, 262, 289, 304, 307, 327, 345, 360, 361, 365, 468, 476, 496, 503, 515, 549, 649, 653], "q = (1/2, 1/2, 1/2)": [40, 46, 46, 48, 56, 60, 61, 61, 64, 70, 73, 73, 76, 83, 85, 89, 92, 99, 106, 107, 113, 115, 123, 128, 132, 138, 149, 150, 162, 168, 180, 180, 186, 186, 218, 218, 262, 267, 284, 288, 312, 322, 349, 351, 368, 381, 471, 477, 485, 508, 519, 547, 647, 654]}, "dispersion_cm-1": {"(ζ, 0, 0)": {"ζ = 0": [0, 0, 0, 44, 49, 52, 56, 59, 62, 69, 69, 76, 78, 86, 93, 95, 97, 99, 101, 107, 112, 122, 122, 125, 139, 143, 153, 155, 163, 166, 181, 190, 201, 225, 237, 246, 260, 275, 281, 284, 303, 309, 330, 349, 360, 384, 457, 472, 473, 487, 555, 568, 649, 651], "ζ = 1/4*": [22, 27, 42, 45, 50, 55, 59, 60, 66, 69, 74, 78, 86, 87, 90, 92, 95, 102, 105, 111, 112, 117, 119, 132, 136, 144, 149, 158, 164, 170, 174, 186, 201, 220, 229, 243, 259, 264, 278, 292, 310, 322, 329, 341, 365, 372, 470, 476, 480, 499, 542, 562, 646, 650], "ζ = 1/2": [37, 42, 44, 48, 48, 57, 63, 66, 73, 78, 79, 84, 85, 87, 88, 89, 94, 105, 108, 109, 110, 116, 120, 125, 144, 151, 153, 154, 156, 164, 176, 182, 210, 216, 227, 232, 255, 261, 269, 295, 317, 328, 334, 339, 358, 374, 472, 478, 502, 516, 535, 542, 643, 648]}, "(0, ζ, 0)": {"ζ = 0": [0, 0, 0, 44, 49, 52, 56, 60, 65, 69, 69, 76, 78, 86, 93, 95, 97, 101, 106, 107, 112, 122, 122, 125, 130, 139, 153, 153, 162, 166, 181, 188, 205, 225, 237, 246, 260, 270, 284, 290, 301, 309, 330, 348, 349, 387, 457, 472, 479, 485, 555, 564, 649, 650], "ζ = 1/4*": [25, 28, 43, 46, 53, 56, 57, 62, 65, 69, 72, 76, 79, 88, 89, 93, 96, 100, 104, 109, 114, 117, 128, 131, 135, 141, 145, 157, 165, 175, 178, 191, 197, 214, 220, 240, 260, 270, 282, 286, 305, 318, 333, 339, 360, 388, 464, 471, 479, 495, 537, 571, 646, 649], "ζ = 1/2": [36, 47, 52, 52, 55, 57, 59, 61, 64, 70, 77, 78, 80, 88, 88, 94, 95, 102, 103, 109, 112, 116, 120, 129, 145, 147, 152, 153, 173, 174, 182, 185, 192, 197, 213, 243, 261, 271, 276, 286, 297, 329, 332, 351, 354, 388, 465, 475, 483, 506, 515, 575, 643, 648]}, "(0, 0, ζ)": {"ζ = 0": [0, 0, 0, 44, 49, 52, 56, 61, 62, 69, 69, 76, 78, 87, 93, 96, 97, 98, 101, 106, 112, 122, 122, 125, 138, 139, 151, 153, 164, 166, 181, 191, 210, 225, 239, 246, 260, 272, 283, 284, 309, 309, 330, 348, 349, 385, 457, 471, 472, 483, 555, 570, 649, 651], "ζ = 1/4*": [16, 17, 34, 44, 46, 50, 54, 56, 62, 68, 70, 77, 81, 82, 88, 92, 97, 101, 104, 106, 115, 119, 122, 126, 136, 138, 149, 153, 164, 167, 185, 194, 207, 221, 241, 244, 267, 275, 280, 286, 306, 309, 335, 341, 356, 380, 459, 468, 472, 482, 557, 568, 649, 650], "ζ = 1/2": [27, 33, 37, 38, 46, 49, 56, 60, 63, 66, 74, 76, 76, 79, 84, 88, 93, 103, 104, 108, 115, 118, 124, 129, 132, 143, 145, 153, 163, 169, 184, 201, 204, 216, 239, 244, 271, 276, 281, 289, 306, 310, 328, 346, 365, 370, 460, 465, 472, 482, 561, 566, 649, 650]}}, "density_of_states": {"bin_width_cm-1": 40, "percent_of_modes": [3, 20, 18, 11, 9, 5, 5, 6, 6, 3, 0, 4, 3, 3, 1, 0, 4]}, "mean_frequency_cm-1": 213, "mean_frequency_by_element_cm-1": {"Ba": 91, "Zr": 225, "N": 333}, "debye_temperature_of_the_mean_frequency_K": 409, "widest_gap_cm-1": 66, "branch_groups": [{"branches": 46, "range_cm-1": [0, 394], "kinetic_energy_percent": {"Ba": 52, "N": 37, "Zr": 11}}, {"branches": 6, "range_cm-1": [457, 576], "kinetic_energy_percent": {"N": 84, "Zr": 16}}, {"branches": 2, "range_cm-1": [642, 654], "kinetic_energy_percent": {"N": 99}}], "zero_point_energy_meV_per_atom": 39.7, "vibrational_free_energy_meV_per_atom": {"50 K": 39, "100 K": 34, "200 K": 14, "298 K": -16, "600 K": -148, "1000 K": -382}, "vibrational_entropy_J_per_K_mol_atoms": {"50 K": 5.2, "100 K": 13.0, "200 K": 24.9, "298 K": 33.4, "600 K": 49.7, "1000 K": 62.1}, "isochoric_heat_capacity_J_per_K_mol_atoms": {"50 K": 8.3, "100 K": 14.4, "200 K": 19.9, "298 K": 22.1, "600 K": 24.1, "1000 K": 24.6}, "isochoric_specific_heat_at_298_K_J_per_g_K": 0.286, "mean_on_site_force_constant_N_per_m": {"Ba": 84, "Zr": 377, "N": 112}, "rms_displacement_along_one_axis_at_298_K_Å": {"Ba": 0.112, "Zr": 0.086, "N": 0.131}, "rms_displacement_along_one_axis_at_0_K_Å": {"Ba": 0.041, "Zr": 0.036, "N": 0.071}, "rms_displacement_by_axis_at_298_K_Å": {"Ba": {"a": 0.11, "b": 0.117, "c": 0.112}, "Zr": {"a": 0.085, "b": 0.088, "c": 0.085}, "N": {"a": 0.125, "b": 0.133, "c": 0.134}}}, "ground_state": {"method": "r²SCAN", "program": "dft", "energy_above_hull_meV_per_atom": 20, "magnetic_order": "none"}, "notes_on_the_results": {"notes": ["The zone's boundary is listed only where a wave doubles the cell. The softest mode there has 83% of its kinetic energy on Ba."]}, "run_times": {"this_property": ["r²SCAN single point, 244 runs: from 11 s (18 atoms, 96 k-points) to 2.0 min (36 atoms, 48 k-points) on 16 vCPUs, summing to 2.9 h.", "r²SCAN DFPT permittivity and Born charges with their ground state (18 atoms, 60 k-points, further k-points of its own for the field's response): 4.6 min on 16 vCPUs (AMD EPYC).", "phonopy, phonon spectrum and thermal properties from given force constants (18 atoms): 6 s on 4 vCPUs (AMD EPYC).", "phonopy, phonon density of states from given force constants (18 atoms): 3 s on 4 vCPUs (AMD EPYC).", "phonopy, phonon dispersion from given force constants (18 atoms): 1 s on 4 vCPUs (AMD EPYC).", "Together these used 48 vCPU-hours."]}}